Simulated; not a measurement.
{"material": "amorphous La₂Hf₂O₇", "defect": "In in place of Hf", "method": "These results are calculated by density functional theory, in the hybrid HSE06 unless a key names another functional. The film is modelled by 6 periodic cells, with no surface, which were chosen from 8 for a low energy and a wide gap. First the learned potential PET-MAD-S 1.6 quenched them from the melt at about 80 K/ps, with springs to keep hot anions from pairing. r²SCAN then aged each by keeping whichever of over 100 local disturbances lowered it, and r²SCAN+rVV10 relaxed it to zero stress. Plain r²SCAN then relaxed its atoms once more. Each site is a random Hf atom of a cell. The film only relaxes about the defect, and isn't melted or annealed with it, so an impurity that was there during growth may be bonded otherwise. Our plane-wave PAW DFT code relaxed each charge at fixed volume and spin, first in r²SCAN (500 eV) from distorted starts and from the neighbouring charges' structures, and then in HSE06 (450 eV) from the best of those, at Γ. Spin–orbit coupling and zero-point motion are left out. Charged cells have Kumagai and Oba's correction, and vertical levels that of Gake et al., both in our own code, with the film's dielectric constants from perturbation theory in r²SCAN, at Γ in one to three of its cells.", "known_error": "In our tests, mostly on vacancies, H and main-group guests in oxides and nitrides, a site's thermodynamic level in HSE06 moved by 0.05 eV in VASP at the same structures (root mean square), by 0.2 in a cell four times as large, and by 0.2 with 60% more starts, which moved a mean of six sites by 0.1. Most hardly moved, and a few by 1 eV or more. Those starts moved HSE06's vertical levels by 0.4 eV, and formation energies in both HSE06 and r²SCAN by 0.2, apart from two sites in Si₃N₄. Where we compared them, HSE06's gaps of such cells lay from about 1.5 eV under measured ones (SiO₂ and AlN) to about 1 over (Nb₂O₅), so whether a level near an edge is in a real film's gap isn't settled.", "check_against_measurements": "In HSE06, eleven vertical levels in amorphous oxides were 0.9 eV from measured absorption, photoemission and detrapping energies (root mean square), which misses our bar of 0.6, though an absorption also has the attraction that these leave out. The error in a change was 1.2 eV, against 2.1 for predicting none. HSE06's thermodynamic levels in two silicate glasses failed against redox potentials in melts: under 80% of pairs were in order, and changes were worse than predicting none. A melt compensates each charge and these cells don't, and the errors follow the defect's charge, by about 1 eV for each unit.", "definitions": "A level is the Fermi level at which two relaxed charges are equal in energy, whatever barrier lies between them. A vertical level keeps the atoms of its first charge, and has no attraction between electron and hole. Each method's edges are its own highest filled and lowest empty levels of the same cell with nothing added. They can be tail states, and they and the film's own traps can lie on the miscoordinated atoms that a fast quench leaves. U is the level at which a charge gains an electron less that at which it loses one. It is given only at sites where every carrier is on or beside the defect, and the spin on the In changes in both steps with no bond between anions made or broken, so its mean needn't be the difference of the mean levels. A carrier counts as spread if under about half of it lies in a sphere of 15 atoms' volume. So small a cell can't hold a shallow, hydrogen-like state. A state with no unpaired electron is spin-restricted. Each method has its own state of each charge, which is the lowest that it found, except that one with a spread carrier has to be 0.7 eV lower to count, and one with a carrier trapped elsewhere 0.5 eV. Charges that weren't tried can be lower, as the film itself can trap further carriers. A bond is any contact within 0.45 Å of the covalent radii's sum that no third atom bridges at over 80°. Formation energies have the Fermi level at the method's own valence edge, and exchange atoms with tetragonal In and hcp Hf. They leave out what the glass itself gained, where undoing the defect shows a gain. If the In held all the change, its formal valence would be the charge plus 4. An atom's spin or share is that in its Voronoi cell.", "charges_tried": ["0", "−1", "−2", "−3"], "site": "1 of 6", "place_angstrom": [5.36, 8.16, 6.42], "bonds_of_the_Hf_that_was_there_in_r2scan": "O at 2.01, O at 2.09, O at 2.12, O at 2.14, O at 2.15, O at 2.15 Å", "the_host_cells_atoms_by_number_of_bonds_in_r2scan": {"Hf": {"6": 19, "7": 1}, "La": {"5": 1, "6": 3, "7": 10, "8": 6}, "O": {"3": 19, "4": 50, "5": 1}}, "structure_before_relaxing_made_from_the_r2scan_host": {"lattice_angstrom": [[11.608, 0.095, 0.041], [0.098, 11.899, -0.053], [0.039, -0.054, 11.783]], "positions_angstrom": {"Hf1": [2.3, 10.76, 7.06], "Hf2": [0.79, 4.84, 4.9], "Hf3": [9.33, 5.96, 0.59], "Hf4": [12.0, 3.34, 2.04], "Hf5": [7.18, 4.64, 6.72], "Hf6": [10.53, 9.94, 8.45], "Hf7": [11.01, 7.3, 10.28], "Hf8": [6.46, 11.43, 2.83], "Hf9": [2.31, 1.45, 9.1], "Hf10": [8.48, 4.21, 9.74], "Hf11": [7.86, 10.2, 6.38], "Hf12": [11.11, 9.93, 4.59], "Hf13": [5.86, 2.86, 3.51], "Hf14": [9.37, 4.67, 3.54], "Hf15": [5.29, 5.91, 8.94], "Hf16": [5.64, 5.4, 0.43], "Hf17": [10.75, 1.04, 11.01], "Hf18": [11.95, 11.83, 1.99], "Hf19": [5.27, 2.53, 9.49], "La20": [11.95, 7.47, 2.62], "La21": [5.07, 8.8, 0.74], "La22": [3.11, 9.66, 3.96], "La23": [3.27, 1.43, 1.13], "La24": [8.85, 1.22, 4.67], "La25": [11.21, 3.37, 7.79], "La26": [3.75, 5.93, 3.11], "La27": [5.24, 10.35, 9.31], "La28": [2.32, 4.95, -1.04], "La29": [9.91, 7.21, 6.02], "La30": [0.83, 1.23, 5.16], "La31": [8.38, 0.95, 8.76], "La32": [7.75, 7.97, 9.56], "La33": [5.32, 0.71, 6.45], "La34": [3.8, 4.11, 6.44], "La35": [8.78, 10.27, 12.15], "La36": [7.78, 2.22, 0.89], "La37": [1.71, 7.23, 7.32], "La38": [1.63, 10.26, 10.71], "La39": [7.38, 8.02, 3.5], "O40": [5.92, 3.92, 1.78], "O41": [-0.69, 1.63, 12.9], "O42": [8.58, 3.53, 7.79], "O43": [11.54, 5.56, 6.75], "O44": [3.67, 5.67, 0.75], "O45": [4.19, 15.46, 3.96], "O46": [1.38, 4.94, 2.91], "O47": [5.87, 10.18, 6.88], "O48": [4.84, 4.4, 10.46], "O49": [3.82, 1.71, 10.62], "O50": [5.62, 1.35, 1.9], "O51": [7.48, 5.73, 8.66], "O52": [8.1, 0.23, 2.09], "O53": [2.48, 5.85, 5.37], "O54": [5.7, 3.97, 8.1], "O55": [7.17, 2.68, 10.26], "O56": [1.06, -1.17, 5.42], "O57": [7.46, 10.51, 4.42], "O58": [8.72, 0.52, 11.18], "O59": [1.48, 3.27, 9.17], "O60": [9.97, 2.69, 9.98], "O61": [3.13, 11.29, 8.85], "O62": [11.04, 11.21, 0.35], "O63": [1.2, 12.61, 10.5], "O64": [1.77, 3.29, 0.6], "O65": [10.79, 6.0, 4.16], "O66": [0.92, 9.56, 8.04], "O67": [3.4, 5.74, 8.36], "O68": [8.04, 3.09, 3.33], "O69": [9.97, 9.96, 6.36], "O70": [3.36, 8.91, 6.64], "O71": [5.82, 6.83, 1.88], "O72": [8.41, 5.35, 5.27], "O73": [10.23, 4.37, 1.59], "O74": [0.47, -2.08, 2.81], "O75": [10.11, 7.82, 8.42], "O76": [3.9, 2.15, 7.91], "O77": [10.5, -0.09, 9.21], "O78": [8.98, 7.74, 11.55], "O79": [10.99, 9.3, 10.36], "O80": [1.21, 6.81, 9.69], "O81": [12.95, 1.63, 2.8], "O82": [5.53, 7.96, 8.49], "O83": [10.8, 11.91, 3.81], "O84": [3.54, 11.6, 5.65], "O85": [11.29, 6.77, 0.47], "O86": [1.33, 0.75, 7.48], "O87": [7.07, 9.62, 1.88], "O88": [7.77, 0.34, 6.58], "O89": [7.76, 4.86, -0.12], "O90": [0.42, 8.12, 5.25], "O91": [6.01, 0.71, 8.83], "O92": [3.73, 9.47, 10.88], "O93": [9.95, 5.5, 10.23], "O94": [1.49, 3.3, 5.99], "O95": [6.71, 9.75, -0.85], "O96": [11.01, 3.4, 4.01], "O97": [6.22, 1.01, 4.32], "O98": [8.61, 6.21, 2.43], "O99": [5.6, 6.07, 6.63], "O100": [8.39, 10.16, 8.48], "O101": [2.1, 11.41, 1.05], "O102": [6.24, 3.32, 5.58], "O103": [7.49, 8.18, 6.09], "O104": [-1.85, 8.52, 3.77], "O105": [2.62, 7.84, 2.62], "O106": [5.87, 6.81, 10.77], "O107": [10.42, 1.79, 6.3], "O108": [4.63, 10.61, 2.49], "O109": [5.01, 8.07, 4.44], "In110": [5.36, 8.16, 6.42]}}, "gap_in_hse06_ev": 5.25, "gap_in_r2scan_ev": 4.15, "levels": [{"charges": "0/−1", "above_valence_edge_in_hse06_ev": 0.91, "below_conduction_edge_in_hse06_ev": 4.33, "above_valence_edge_in_r2scan_ev": 0.27, "notes_on_hse06": ["Here a carrier lies mainly on the film's atoms beyond the defect's first neighbours at charge 0, in a trap that the film has anyway or that the defect made."]}, {"charges": "−1/−2", "above_valence_edge_in_hse06_ev": 5.18, "below_conduction_edge_in_hse06_ev": 0.07, "above_valence_edge_in_r2scan_ev": 4.32}, {"charges": "−2/−3", "above_valence_edge_in_hse06_ev": 3.15, "below_conduction_edge_in_hse06_ev": 2.09, "above_valence_edge_in_r2scan_ev": 2.41}, {"charges": "−1/−3", "above_valence_edge_in_hse06_ev": 4.17, "below_conduction_edge_in_hse06_ev": 1.08, "above_valence_edge_in_r2scan_ev": 3.36}], "vertical_levels": [{"from_charge": "−2", "to_charge": "−1", "above_valence_edge_in_hse06_ev": 1.86, "below_conduction_edge_in_hse06_ev": 3.39}, {"from_charge": "−2", "to_charge": "−3", "above_valence_edge_in_hse06_ev": 4.39, "below_conduction_edge_in_hse06_ev": 0.86}, {"from_charge": "−3", "to_charge": "−2", "above_valence_edge_in_hse06_ev": 1.92, "below_conduction_edge_in_hse06_ev": 3.33}], "u_by_charge_in_hse06_ev": {"−2": -2.02}, "states_in_hse06": [{"charge": "0", "unpaired_electrons": 1, "carriers": "some trapped elsewhere in the film", "lowest_of_the_charges_tried_at_fermi_levels": "below 0.91 eV", "formation_energy_in_r2scan_ev": 7.58, "bonds_of_the_added_In": "O at 2.07, O at 2.10, O at 2.19, O at 2.24, O at 2.28, O at 2.31 Å", "atoms_with_most_spin": [{"atom": "O90", "spin": 0.77, "from_the_added_atom_angstrom": 5.0, "bonds": "Hf at 2.17, La at 2.67, La at 2.79, La at 2.79 Å"}, {"atom": "O56", "spin": 0.17, "from_the_added_atom_angstrom": 5.0, "bonds": "Hf at 2.04, Hf at 2.08, La at 2.57, La at 2.65 Å"}], "other_minima": [{"uncorrected_energy_over_this_in_hse06_ev": 0.24, "unpaired_electrons": 1}, {"uncorrected_energy_over_this_in_hse06_ev": 0.53, "unpaired_electrons": 1, "carriers": "on or beside the defect"}], "unpaired_electrons_tried_in_either_method": [1], "starts": {"HSE06": 3, "r²SCAN": 8}, "largest_force_ev_per_angstrom": 0.017, "relaxed_positions_of_atoms_that_moved_over_0.15_angstrom": {"Hf12": [10.97, 10.04, 4.49], "O56": [1.0, -1.35, 5.39], "O74": [0.29, -2.05, 2.73], "O90": [0.52, 8.25, 5.18]}}, {"charge": "−1", "unpaired_electrons": 0, "lowest_of_the_charges_tried_at_fermi_levels": "above 0.91 eV and below 4.17 eV", "formation_energy_in_r2scan_ev": 7.85, "correction_included_in_hse06_ev": 0.18, "bonds_of_the_added_In": "O at 2.06, O at 2.10, O at 2.20, O at 2.26, O at 2.28, O at 2.31 Å", "unpaired_electrons_tried_in_either_method": [0], "starts": {"HSE06": 1, "r²SCAN": 10}, "largest_force_ev_per_angstrom": 0.037}, {"charge": "−2", "unpaired_electrons": 1, "carriers": "on or beside the defect", "formation_energy_in_r2scan_ev": 12.17, "correction_included_in_hse06_ev": 0.48, "bonds_of_the_added_In": "O at 2.11, O at 2.24, O at 2.24, O at 2.27, O at 2.49 Å", "atoms_with_most_spin": [{"atom": "In110", "spin": 0.49}], "other_minima": [{"uncorrected_energy_over_this_in_hse06_ev": 0.23, "unpaired_electrons": 1}], "unpaired_electrons_tried_in_either_method": [1], "starts": {"HSE06": 2, "r²SCAN": 14}, "largest_force_ev_per_angstrom": 0.035, "relaxed_positions_of_atoms_that_moved_over_0.15_angstrom": {"Hf1": [2.12, 10.83, 7.08], "Hf8": [6.1, 11.67, 2.4], "Hf12": [10.78, 10.06, 4.53], "Hf16": [5.65, 5.6, 0.45], "La21": [4.83, 9.08, 0.88], "La22": [2.81, 9.7, 4.12], "La23": [3.29, 1.31, 0.94], "La24": [8.73, 1.12, 4.61], "La26": [3.67, 5.76, 3.01], "La36": [7.93, 2.27, 0.89], "La39": [7.55, 8.13, 3.33], "O40": [5.72, 4.48, 2.19], "O45": [4.15, 15.47, 4.12], "O47": [5.93, 10.26, 6.75], "O49": [3.73, 1.95, 10.55], "O50": [5.57, 1.82, 1.86], "O52": [7.95, 0.34, 2.04], "O56": [0.73, -1.12, 5.55], "O57": [8.68, 10.66, 4.6], "O69": [10.06, 9.68, 6.51], "O70": [3.11, 9.04, 6.53], "O71": [5.82, 7.14, 1.81], "O72": [8.52, 5.22, 5.36], "O83": [10.83, 12.03, 3.68], "O84": [3.26, 11.77, 5.66], "O86": [1.17, 0.84, 7.53], "O87": [7.03, 9.82, 1.94], "O90": [0.31, 8.15, 5.12], "O92": [3.65, 9.3, 10.73], "O97": [6.1, 0.93, 4.19], "O99": [5.68, 5.92, 6.6], "O101": [2.14, 11.25, 1.05], "O102": [6.31, 3.18, 5.62], "O103": [7.63, 8.25, 5.8], "O104": [-1.75, 8.49, 3.37], "O105": [2.71, 7.87, 2.75], "O108": [5.06, 11.49, 0.71], "O109": [4.75, 10.33, 3.17]}}, {"charge": "−3", "unpaired_electrons": 0, "carriers": "on or beside the defect", "lowest_of_the_charges_tried_at_fermi_levels": "above 4.17 eV", "formation_energy_in_r2scan_ev": 14.58, "correction_included_in_hse06_ev": 0.94, "bonds_of_the_added_In": "O at 2.25, O at 2.27, O at 2.35, O at 2.49 Å", "other_minima": [{"uncorrected_energy_over_this_in_hse06_ev": 0.23, "unpaired_electrons": 0}], "unpaired_electrons_tried_in_either_method": [0, 2], "starts": {"HSE06": 2, "r²SCAN": 44}, "largest_force_ev_per_angstrom": 0.015, "relaxed_positions_of_atoms_that_moved_over_0.15_angstrom": {"Hf1": [2.06, 10.86, 7.09], "Hf5": [7.26, 4.46, 6.74], "Hf8": [6.09, 11.7, 2.37], "Hf12": [10.78, 10.06, 4.52], "Hf16": [5.65, 5.62, 0.43], "La21": [4.82, 9.13, 0.84], "La22": [2.87, 9.66, 4.19], "La23": [3.29, 1.31, 0.93], "La24": [8.72, 1.11, 4.6], "La27": [5.18, 10.19, 9.17], "La28": [2.45, 4.88, -1.12], "La36": [7.98, 2.27, 0.89], "La39": [7.55, 8.15, 3.31], "O40": [5.74, 4.52, 2.2], "O42": [8.61, 3.39, 7.9], "O45": [4.18, 15.49, 4.13], "O47": [5.94, 10.29, 6.72], "O49": [3.7, 1.98, 10.56], "O50": [5.57, 1.86, 1.85], "O52": [7.96, 0.35, 2.03], "O56": [0.7, -1.09, 5.55], "O57": [8.67, 10.64, 4.58], "O66": [0.89, 9.56, 8.21], "O69": [10.07, 9.7, 6.51], "O70": [2.99, 9.11, 6.6], "O71": [5.83, 7.18, 1.74], "O72": [8.57, 5.16, 5.38], "O74": [0.53, -1.98, 2.95], "O78": [8.88, 7.75, 11.68], "O82": [5.67, 7.91, 8.25], "O83": [10.82, 12.03, 3.66], "O84": [3.23, 11.81, 5.68], "O86": [1.12, 0.9, 7.54], "O87": [7.0, 9.84, 1.93], "O90": [0.3, 8.16, 5.1], "O92": [3.63, 9.27, 10.68], "O97": [6.1, 0.94, 4.17], "O99": [5.72, 5.78, 6.61], "O101": [2.13, 11.25, 1.0], "O102": [6.36, 3.11, 5.61], "O103": [7.76, 8.22, 5.79], "O104": [-1.73, 8.54, 3.29], "O108": [5.07, 11.53, 0.65], "O109": [4.66, 10.44, 3.1], "In110": [5.44, 7.96, 6.01]}}]}